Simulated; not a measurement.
{"formula": "Mg2AlCr3S8", "space_group": "R-3m", "property": "orbital make-up of the electronic states", "method": {"name": "r²SCAN, with Löwdin's projections of the states", "program": "our DFT code", "known_error": "In our tests on 61 crystals, our DFT code and VASP agreed within 0.05 eV on a centre and 1 point on a share nine times in ten, but another choice of orbitals often changes a share by 10 to 60% of itself, and typically moves a centre by 0.1 eV, or by 0.3 for an early metal's d and 0.7 for a metal's p."}, "notes": ["Our DFT code projects the states on free atoms' orbitals, made orthogonal by Löwdin's method, and our own script averages over energy, so counts and shares are approximate.", "A shell's centre is the mean energy of the middle 80% of its filled states, over all its element's atoms, and its marks are the means around their 10% and 90% points. Its count includes its share of the bonds, so a formally empty shell has one too.", "Energies are from the valence-band top, and states are counted down to −17 eV. A shell may have gaps between its marks, so its centre is a mean and needn't be a level. Weight in a distant band can pull a mark far out, and the centre too.", "The shares of the highest filled and the lowest empty state are means over any states that are degenerate with them. Those within 0.3 eV can differ, since a flatter band nearby can outweigh that state.", "The rest of the states lies in shells that aren't named, such as most elements' outer s, or in no orbital, as between the atoms. Most metals' empty p shells aren't projected on, so their neighbours' counts and shares take in part of that weight.", "The remaining notes are on the crystal's structure and ground state.", "r²SCAN can choose the wrong magnetic order, or give one to a crystal that really has none."], "caution": "The crystal's structure or ground state is in some doubt; see the notes after the results.", "values": {"filled_shells": {"Al 3p": {"electrons_per_atom": 1.7, "centre_eV": null, "lower_mark_eV": null, "upper_mark_eV": -1.7}, "Cr 3d": {"electrons_per_atom": 4.6, "centre_eV": -1.68, "lower_mark_eV": -4.7, "upper_mark_eV": -0.4}, "S 3p": {"electrons_per_atom": 4.9, "centre_eV": -2.42, "lower_mark_eV": -4.5, "upper_mark_eV": -0.6}}, "shares_within_0.3_eV_of_the_valence_band_top_percent": {"S 3p": 66, "Cr 3d": 31, "Al 3p": 1, "the rest": 3}, "shares_within_0.3_eV_of_the_conduction_band_bottom_percent": {"Cr 3d": 56, "S 3p": 30, "the rest": 14}, "shares_of_the_highest_filled_state_percent": {"S 3p": 67, "Cr 3d": 29, "Al 3p": 1, "the rest": 3}, "shares_of_the_lowest_empty_state_percent": {"Cr 3d": 58, "S 3p": 27, "the rest": 15}}, "structure": {"cell": {"a": 7.209, "c": 17.569}, "sites": [["Mg", "6c", 0, 0, 0.3759], ["Al", "3a", 0, 0, 0], ["Cr", "9d", 0.5, 0, 0.5], ["S", "6c", 0, 0, 0.2377], ["S", "18h", 0.1499, 0.8501, 0.0872]], "relaxed_in": "r²SCAN", "starting_structure": "a calculated one from the Materials Project"}, "ground_state": {"method": "r²SCAN", "program": "our DFT code", "energy_above_hull_meV_per_atom": 1, "magnetic_order": "antiferromagnetic"}, "notes_on_the_results": {"notes": ["Part of Al 3p lies far down, among the s bands, which pull its lower mark down to −12.7 eV, and can pull its centre too, which comes out at −7.22 eV, so neither is given as a value.", "The remaining notes are on the crystal's structure and ground state.", "Without a U, the gap in r²SCAN of a compound with moments on an open d shell can be several times too narrow."]}, "run_times": {"this_property": ["Our DFT code, r²SCAN single point with density of states (28 atoms, 4×4×4 k-mesh, 9×9×9 k-mesh for the density of states, spin-polarised): 46 s on 16 vCPUs (AMD EPYC)."]}}